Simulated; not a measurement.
{"formula": "KTaO3", "space_group": "Pm-3m", "property": "band gap under pressure", "method": {"name": "r²SCAN, from cells of slightly less and more volume with the shape and atoms relaxed, at 0 K", "program": "dft", "known_error": "In our tests of r²SCAN on nine mostly stiff crystals without moments, the gap's dE/d ln V was on average 1.0 eV from the measured one and its dE/dP 7 meV per GPa, though a soft crystal's error per GPa can be many times that."}, "notes": ["The slopes leave out spin–orbit coupling, which can change them.", "The remaining notes are on the crystal's structure and ground state.", "The gap in r²SCAN is typically 20 to 30% too narrow, by our tests.", "With spin–orbit coupling a gap in r²SCAN is usually too narrow, so it needn't be nearer the real one than the gap without."], "caution": "The crystal's structure or ground state is in some doubt; see the notes after the results.", "values": {"gap_slope_with_pressure_meV_per_GPa": 12.5, "gap_slope_with_log_volume_eV": -2.62, "least_direct_gap_slope_with_log_volume_eV": -2.19, "hydrostatic_bulk_modulus_GPa": 209}, "measured": ["Measured: bulk modulus 230 GPa."], "structure": {"cell": {"a": 3.99}, "sites": [["K", "1a", 0, 0, 0], ["Ta", "1b", 0.5, 0.5, 0.5], ["O", "3c", 0, 0.5, 0.5]], "relaxed_in": "r²SCAN", "starting_structure": "a measured one from the Crystallography Open Database"}, "ground_state": {"method": "r²SCAN", "program": "dft", "energy_above_hull_meV_per_atom": 0, "band_gap_eV": 2.62, "band_gap_with_spin_orbit_eV": 2.48, "magnetic_order": "none"}, "notes_on_the_results": {"notes": ["With 2% less and more volume (steps of 0.02 in ln V), and the shape and atoms relaxed, the pressure changes by +4.37 and −4.00 GPa, which is a bulk modulus of 209 GPa.", "The r²SCAN gap changes by +52 meV when squeezed and by −53 meV when stretched, so dE/d ln V is −2.62 eV and dE/dP is 12.5 meV per GPa.", "The least direct gap changes by +42 meV when squeezed and by −45 meV when stretched, so its dE/d ln V is −2.19 eV and its dE/dP is 10.5 meV per GPa.", "The remaining notes are on the crystal's structure and ground state.", "Learned potentials relaxed some other structures of this formula and put them higher, and DFT didn't calculate them, so one may still be lower."]}, "run_times": {"this_property": ["r²SCAN relaxation in a fixed cell, 3 runs (5 atoms, 686 k-points, 1 step): 7 s each on 4 vCPUs (AMD EPYC), summing to 21 s.", "r²SCAN single point with band energies, 3 runs (5 atoms, 128 k-points): from 5 s (bands at 28 k-points) to 6 s (bands at 36 k-points) on 4 vCPUs (AMD EPYC), summing to 16 s.", "Together these used 2.5 vCPU-minutes."]}}